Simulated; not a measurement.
{"material": "amorphous B₀.₅Sc₀.₅O₁.₂₉N₀.₁₄ on 4H-SiC", "family": "amorphous insulators on GaN and silicon carbide", "design": {"channel": "4H-SiC", "host": "Sc", "guest": "B", "share": 0.5, "nitrogen": 0.1}, "what": "one periodic stack of amorphous B₀.₅Sc₀.₅O₁.₂₉N₀.₁₄ and 4H-SiC(0001), with two interfaces", "formula": "Sc23B23C120H24N8O69Si120", "method": "Quenched from the melt with the learned potential PET-MAD, and partly relaxed in r²SCAN with the channel's inner planes held. The barriers use this stack's line-up, HSE06 edges for the channel, and dielectric-dependent PBE0 edges for the vibrating glass. The channel is two mirrored halves, whose backs are capped with hydrogen and face each other across a gap.", "check_against_measurements": {"summary": "Barriers for holes were compared with 18 photoemission values from three groups, mostly of simple oxides on GaN. A change of insulator within one group's values was 0.63 eV off, against 1.03 eV for predicting no change, but among the metal oxides alone it was hardly better than predicting no change. Barriers for electrons failed the same check (1.6 eV off, no better than no change), and oxynitrides, the interface's own dipole and the other properties are unchecked.", "properties": {"barrier for holes": {"bar": "missed, with an error in a change of 0.63 eV, where 0.5 was allowed and predicting no change gives 1.03", "least_change_taken_as_resolved": "0.65 eV"}}, "failed": {"barrier for electrons": "an error in a change of 1.63 eV, against a bar of 0.50 and 1.60 for predicting no change"}}, "known_limit": "Against 12 measured cases on GaN and SiC, ten of this method's conduction edges were within about 0.8 eV, as often high as low. MgO's was about 3 eV too low, and that of an oxide of Al and Ti 1.5 eV too high. So a change in the barrier for electrons between insulators was no better than predicting none.", "caveats": ["By our own rule, a cell is partly crystallised if its cations' strongest Bragg peak is over half a perfect crystal's. Glassy ones have 0.15 to 0.4 of it, and some lie between.", "The hybrid's gaps of these glasses can miss those of real films by about 2 eV either way. Silica's is 9.9 eV against a measured 8.9 (Afanas'ev and Stesmans, 2000), and MgO's barriers on GaN are 2.3 eV for holes and 0.1 for electrons, against a measured 1.2 and 2.8 (Supardan and colleagues, 2019)."], "quench_ps": 14.1, "partly_crystallised": false, "strongest_bragg_peak_of_the_cations": 0.219, "barriers_ev": {"electrons": 2.209, "holes": 1.244}, "r2scan_gap_at_one_k_point_ev": 1.908, "largest_force_left_ev_angstrom": 0.066, "structure_from_learned_potential": {"lattice_angstrom": [[9.228, 5.328, 0.0], [-9.228, 5.328, 0.0], [0.0, 0.0, 45.422]], "sites_fractional": [["Si", 0.9994, 0.4988, 0.6025], ["Si", 0.1763, 0.8321, 0.6054], ["Si", 0.9976, 0.9968, 0.6042], ["Si", 0.1683, 0.3363, 0.6042], ["Si", 0.3337, 0.6662, 0.6019], ["Si", 0.3397, 0.1677, 0.6034], ["Si", 0.5029, 0.5037, 0.6013], ["Si", 0.6741, 0.8352, 0.6029], ["Si", 0.5072, 0.9994, 0.6035], ["Si", 0.663, 0.331, 0.6026], ["Si", 0.8354, 0.6656, 0.6024], ["Si", 0.8364, 0.1696, 0.604], ["C", 0.1676, 0.6656, 0.5891], ["C", 0.3381, 0.9999, 0.5903], ["C", 0.1682, 0.1659, 0.5923], ["C", 0.3338, 0.5002, 0.5892], ["C", 0.5039, 0.8311, 0.5899], ["C", 0.5002, 0.3349, 0.5886], ["C", 0.6711, 0.669, 0.5887], ["C", 0.8362, 0.0028, 0.5894], ["C", 0.6698, 0.1681, 0.5895], ["C", 0.8316, 0.4974, 0.5895], ["C", 0.0063, 0.8338, 0.591], ["C", 0.0022, 0.3334, 0.5895], ["Si", 0.1667, 0.6667, 0.5477], ["Si", 0.3339, 0.9997, 0.5483], ["Si", 0.1666, 0.1663, 0.5487], ["Si", 0.3328, 0.5, 0.5476], ["Si", 0.5008, 0.833, 0.5479], ["Si", 0.5, 0.3333, 0.5474], ["Si", 0.6675, 0.6674, 0.5474], ["Si", 0.8337, 0.0007, 0.5479], ["Si", 0.6673, 0.167, 0.5479], ["Si", 0.8327, 0.4992, 0.5477], ["Si", 0.0017, 0.8337, 0.5485], ["Si", 0.0003, 0.3332, 0.5479], ["C", 0.1667, 0.5, 0.5342], ["C", 0.3333, 0.8333, 0.5342], ["C", 0.1667, 1.0, 0.5342], ["C", 0.3333, 0.3333, 0.5342], ["C", 0.5, 0.6667, 0.5342], ["C", 0.5, 0.1667, 0.5342], ["C", 0.6667, 0.5, 0.5342], ["C", 0.8333, 0.8333, 0.5342], ["C", 0.6667, 1.0, 0.5342], ["C", 0.8333, 0.3333, 0.5342], ["C", 0.0, 0.6667, 0.5342], ["C", 0.0, 0.1667, 0.5342], ["Si", 0.1667, 0.5, 0.4925], ["Si", 0.3333, 0.8333, 0.4925], ["Si", 0.1667, 1.0, 0.4925], ["Si", 0.3333, 0.3333, 0.4925], ["Si", 0.5, 0.6667, 0.4925], ["Si", 0.5, 0.1667, 0.4925], ["Si", 0.6667, 0.5, 0.4925], ["Si", 0.8333, 0.8333, 0.4925], ["Si", 0.6667, 1.0, 0.4925], ["Si", 0.8333, 0.3333, 0.4925], ["Si", 0.0, 0.6667, 0.4925], ["Si", 0.0, 0.1667, 0.4925], ["C", 0.1667, 0.6667, 0.4786], ["C", 0.3333, 0.0, 0.4786], ["C", 0.1667, 0.1667, 0.4786], ["C", 0.3333, 0.5, 0.4786], ["C", 0.5, 0.8333, 0.4786], ["C", 0.5, 0.3333, 0.4786], ["C", 0.6667, 0.6667, 0.4786], ["C", 0.8333, 0.0, 0.4786], ["C", 0.6667, 0.1667, 0.4786], ["C", 0.8333, 0.5, 0.4786], ["C", 0.0, 0.8333, 0.4786], ["C", 0.0, 0.3333, 0.4786], ["Si", 0.1667, 0.6667, 0.437], ["Si", 0.3333, 0.0, 0.437], ["Si", 0.1667, 0.1667, 0.437], ["Si", 0.3333, 0.5, 0.437], ["Si", 0.5, 0.8333, 0.437], ["Si", 0.5, 0.3333, 0.437], ["Si", 0.6667, 0.6667, 0.437], ["Si", 0.8333, 0.0, 0.437], ["Si", 0.6667, 0.1667, 0.437], ["Si", 0.8333, 0.5, 0.437], ["Si", 0.0, 0.8333, 0.437], ["Si", 0.0, 0.3333, 0.437], ["C", 1.0, 0.5, 0.4233], ["C", 0.1667, 0.8333, 0.4233], ["C", 0.0, 0.0, 0.4233], ["C", 0.1667, 0.3333, 0.4233], ["C", 0.3333, 0.6667, 0.4233], ["C", 0.3333, 0.1667, 0.4233], ["C", 0.5, 0.5, 0.4233], ["C", 0.6667, 0.8333, 0.4233], ["C", 0.5, 1.0, 0.4233], ["C", 0.6667, 0.3333, 0.4233], ["C", 0.8333, 0.6667, 0.4233], ["C", 0.8333, 0.1667, 0.4233], ["Si", 1.0, 0.5, 0.3816], ["Si", 0.1667, 0.8333, 0.3816], ["Si", 0.0, 0.0, 0.3816], ["Si", 0.1667, 0.3333, 0.3816], ["Si", 0.3333, 0.6667, 0.3816], ["Si", 0.3333, 0.1667, 0.3816], ["Si", 0.5, 0.5, 0.3816], ["Si", 0.6667, 0.8333, 0.3816], ["Si", 0.5, 1.0, 0.3816], ["Si", 0.6667, 0.3333, 0.3816], ["Si", 0.8333, 0.6667, 0.3816], ["Si", 0.8333, 0.1667, 0.3816], ["C", 0.1667, 0.6667, 0.3677], ["C", 0.3333, 0.0, 0.3677], ["C", 0.1667, 0.1667, 0.3677], ["C", 0.3333, 0.5, 0.3677], ["C", 0.5, 0.8333, 0.3677], ["C", 0.5, 0.3333, 0.3677], ["C", 0.6667, 0.6667, 0.3677], ["C", 0.8333, 0.0, 0.3677], ["C", 0.6667, 0.1667, 0.3677], ["C", 0.8333, 0.5, 0.3677], ["C", 0.0, 0.8333, 0.3677], ["C", 0.0, 0.3333, 0.3677], ["H", 0.1667, 0.6667, 0.3442], ["H", 0.3333, 0.0, 0.3442], ["H", 0.1667, 0.1667, 0.3442], ["H", 0.3333, 0.5, 0.3442], ["H", 0.5, 0.8333, 0.3442], ["H", 0.5, 0.3333, 0.3442], ["H", 0.6667, 0.6667, 0.3442], ["H", 0.8333, 0.0, 0.3442], ["H", 0.6667, 0.1667, 0.3442], ["H", 0.8333, 0.5, 0.3442], ["H", 0.0, 0.8333, 0.3442], ["H", 0.0, 0.3333, 0.3442], ["Si", 0.0046, 0.5023, 0.9997], ["Si", 0.1708, 0.838, 0.0], ["Si", 0.0013, 0.0051, 0.9981], ["Si", 0.1651, 0.3287, 0.9979], ["Si", 0.3269, 0.6655, 0.0003], ["Si", 0.3291, 0.1675, 0.999], ["Si", 0.4985, 0.501, 0.0075], ["Si", 0.6658, 0.838, 0.9998], ["Si", 0.4937, 0.0015, 0.0005], ["Si", 0.6669, 0.3361, 0.9975], ["Si", 0.8342, 0.6712, 0.9985], ["Si", 0.8282, 0.166, 0.9988], ["C", 0.1651, 0.6685, 0.0145], ["C", 0.3315, 0.004, 0.0149], ["C", 0.1663, 0.1676, 0.0142], ["C", 0.3308, 0.5001, 0.0135], ["C", 0.4963, 0.8331, 0.0128], ["C", 0.4999, 0.3341, 0.0131], ["C", 0.6667, 0.6693, 0.0134], ["C", 0.8322, 0.0012, 0.0133], ["C", 0.6627, 0.1685, 0.0132], ["C", 0.8348, 0.5024, 0.0116], ["C", 0.0003, 0.8352, 0.0123], ["C", 0.9995, 0.3333, 0.0126], ["Si", 0.1661, 0.6672, 0.0557], ["Si", 0.3325, 0.0008, 0.0557], ["Si", 0.166, 0.1662, 0.0551], ["Si", 0.3321, 0.4996, 0.056], ["Si", 0.4994, 0.8338, 0.0551], ["Si", 0.4999, 0.3323, 0.0558], ["Si", 0.6676, 0.6679, 0.056], ["Si", 0.8335, 0.0009, 0.0549], ["Si", 0.6662, 0.1672, 0.0549], ["Si", 0.8342, 0.5004, 0.0546], ["Si", 0.0004, 0.8339, 0.0547], ["Si", 0.9996, 0.3326, 0.0547], ["C", 0.1667, 0.5, 0.0692], ["C", 0.3333, 0.8333, 0.0692], ["C", 0.1667, 1.0, 0.0692], ["C", 0.3333, 0.3333, 0.0692], ["C", 0.5, 0.6667, 0.0692], ["C", 0.5, 0.1667, 0.0692], ["C", 0.6667, 0.5, 0.0692], ["C", 0.8333, 0.8333, 0.0692], ["C", 0.6667, 1.0, 0.0692], ["C", 0.8333, 0.3333, 0.0692], ["C", 0.0, 0.6667, 0.0692], ["C", 0.0, 0.1667, 0.0692], ["Si", 0.1667, 0.5, 0.1109], ["Si", 0.3333, 0.8333, 0.1109], ["Si", 0.1667, 1.0, 0.1109], ["Si", 0.3333, 0.3333, 0.1109], ["Si", 0.5, 0.6667, 0.1109], ["Si", 0.5, 0.1667, 0.1109], ["Si", 0.6667, 0.5, 0.1109], ["Si", 0.8333, 0.8333, 0.1109], ["Si", 0.6667, 1.0, 0.1109], ["Si", 0.8333, 0.3333, 0.1109], ["Si", 0.0, 0.6667, 0.1109], ["Si", 0.0, 0.1667, 0.1109], ["C", 0.1667, 0.6667, 0.1248], ["C", 0.3333, 0.0, 0.1248], ["C", 0.1667, 0.1667, 0.1248], ["C", 0.3333, 0.5, 0.1248], ["C", 0.5, 0.8333, 0.1248], ["C", 0.5, 0.3333, 0.1248], ["C", 0.6667, 0.6667, 0.1248], ["C", 0.8333, 0.0, 0.1248], ["C", 0.6667, 0.1667, 0.1248], ["C", 0.8333, 0.5, 0.1248], ["C", 0.0, 0.8333, 0.1248], ["C", 0.0, 0.3333, 0.1248], ["Si", 0.1667, 0.6667, 0.1663], ["Si", 0.3333, 0.0, 0.1663], ["Si", 0.1667, 0.1667, 0.1663], ["Si", 0.3333, 0.5, 0.1663], ["Si", 0.5, 0.8333, 0.1663], ["Si", 0.5, 0.3333, 0.1663], ["Si", 0.6667, 0.6667, 0.1663], ["Si", 0.8333, 0.0, 0.1663], ["Si", 0.6667, 0.1667, 0.1663], ["Si", 0.8333, 0.5, 0.1663], ["Si", 0.0, 0.8333, 0.1663], ["Si", 0.0, 0.3333, 0.1663], ["C", 1.0, 0.5, 0.18], ["C", 0.1667, 0.8333, 0.18], ["C", 0.0, 0.0, 0.18], ["C", 0.1667, 0.3333, 0.18], ["C", 0.3333, 0.6667, 0.18], ["C", 0.3333, 0.1667, 0.18], ["C", 0.5, 0.5, 0.18], ["C", 0.6667, 0.8333, 0.18], ["C", 0.5, 1.0, 0.18], ["C", 0.6667, 0.3333, 0.18], ["C", 0.8333, 0.6667, 0.18], ["C", 0.8333, 0.1667, 0.18], ["Si", 1.0, 0.5, 0.2217], ["Si", 0.1667, 0.8333, 0.2217], ["Si", 0.0, 0.0, 0.2217], ["Si", 0.1667, 0.3333, 0.2217], ["Si", 0.3333, 0.6667, 0.2217], ["Si", 0.3333, 0.1667, 0.2217], ["Si", 0.5, 0.5, 0.2217], ["Si", 0.6667, 0.8333, 0.2217], ["Si", 0.5, 1.0, 0.2217], ["Si", 0.6667, 0.3333, 0.2217], ["Si", 0.8333, 0.6667, 0.2217], ["Si", 0.8333, 0.1667, 0.2217], ["C", 0.1667, 0.6667, 0.2356], ["C", 0.3333, 0.0, 0.2356], ["C", 0.1667, 0.1667, 0.2356], ["C", 0.3333, 0.5, 0.2356], ["C", 0.5, 0.8333, 0.2356], ["C", 0.5, 0.3333, 0.2356], ["C", 0.6667, 0.6667, 0.2356], ["C", 0.8333, 0.0, 0.2356], ["C", 0.6667, 0.1667, 0.2356], ["C", 0.8333, 0.5, 0.2356], ["C", 0.0, 0.8333, 0.2356], ["C", 0.0, 0.3333, 0.2356], ["H", 0.1667, 0.6667, 0.2592], ["H", 0.3333, 0.0, 0.2592], ["H", 0.1667, 0.1667, 0.2592], ["H", 0.3333, 0.5, 0.2592], ["H", 0.5, 0.8333, 0.2592], ["H", 0.5, 0.3333, 0.2592], ["H", 0.6667, 0.6667, 0.2592], ["H", 0.8333, 0.0, 0.2592], ["H", 0.6667, 0.1667, 0.2592], ["H", 0.8333, 0.5, 0.2592], ["H", 0.0, 0.8333, 0.2592], ["H", 0.0, 0.3333, 0.2592], ["O", 0.8308, 0.2651, 0.6948], ["Sc", 0.1929, 0.239, 0.7203], ["B", 0.0394, 0.652, 0.7585], ["B", 0.348, 0.7677, 0.8059], ["O", 0.8551, 0.8068, 0.8164], ["O", 0.6217, 0.9548, 0.7041], ["O", 0.0822, 0.0072, 0.904], ["O", 0.295, 0.6422, 0.9647], ["Sc", 0.3307, 0.9596, 0.7723], ["B", 0.078, 0.9521, 0.8781], ["O", 0.8015, 0.5448, 0.6903], ["O", 0.0184, 0.5177, 0.7495], ["O", 0.6017, 0.7011, 0.8279], ["O", 0.0431, 0.5426, 0.693], ["Sc", 0.2826, 0.9578, 0.6905], ["Sc", 0.8988, 0.6069, 0.8725], ["O", 0.0293, 0.5123, 0.9624], ["O", 0.9914, 0.0218, 0.718], ["Sc", 0.496, 0.1897, 0.9308], ["O", 0.4756, 0.3898, 0.6876], ["B", 0.3288, 0.9353, 0.9494], ["N", 0.9517, 0.1556, 0.86], ["B", 0.8292, 0.0326, 0.8658], ["O", 0.8223, 0.6838, 0.9631], ["O", 0.4649, 0.9941, 0.9647], ["O", 0.843, 0.1786, 0.6404], ["Sc", 0.0041, 0.3584, 0.6681], ["O", 0.5067, 0.1573, 0.679], ["O", 0.7618, 0.9971, 0.9236], ["O", 0.9916, 0.4983, 0.6384], ["O", 0.4095, 0.1883, 0.7689], ["O", 0.4252, 0.4807, 0.8706], ["O", 0.2713, 0.1212, 0.708], ["Sc", 0.986, 0.662, 0.6669], ["O", 0.815, 0.9695, 0.7568], ["Sc", 0.326, 0.4821, 0.83], ["O", 0.1726, 0.3557, 0.6403], ["Sc", 0.2359, 0.1942, 0.7907], ["B", 0.2796, 0.7537, 0.6552], ["O", 0.4639, 0.9028, 0.7971], ["B", 0.7919, 0.1414, 0.9319], ["O", 0.1687, 0.255, 0.8288], ["Sc", 0.6632, 0.5831, 0.6707], ["O", 0.7035, 0.8402, 0.6396], ["O", 0.9307, 0.2552, 0.92], ["O", 0.8637, 0.7717, 0.73], ["B", 0.519, 0.9273, 0.7267], ["N", 0.959, 0.5906, 0.8268], ["B", 0.8611, 0.5651, 0.8023], ["O", 0.303, 0.762, 0.6852], ["O", 0.807, 0.1642, 0.9641], ["O", 0.1995, 0.8463, 0.9642], ["B", 0.0719, 0.1491, 0.8472], ["O", 0.3943, 0.4021, 0.7984], ["O", 0.6617, 0.8323, 0.9642], ["B", 0.8251, 0.7012, 0.7574], ["B", 0.3555, 0.3662, 0.8917], ["B", 0.5008, 0.2194, 0.653], ["N", 0.2121, 0.7475, 0.8141], ["B", 0.7258, 0.8735, 0.9372], ["O", 0.3685, 0.175, 0.6397], ["Sc", 0.5972, 0.6953, 0.8785], ["O", 0.0938, 0.0307, 0.851], ["O", 0.3342, 0.1734, 0.9632], ["N", 0.9181, 0.6581, 0.7732], ["O", 0.967, 0.9758, 0.6407], ["O", 0.633, 0.3136, 0.6392], ["B", 0.7403, 0.7206, 0.8328], ["B", 0.168, 0.5704, 0.9484], ["B", 0.8356, 0.8885, 0.654], ["O", 0.663, 0.3745, 0.7404], ["O", 0.378, 0.656, 0.8009], ["Sc", 0.2019, 0.6143, 0.7208], ["O", 0.1461, 0.5171, 0.8416], ["Sc", 0.6688, 0.1011, 0.6714], ["O", 0.5044, 0.5172, 0.6371], ["O", 0.6635, 0.346, 0.9619], ["O", 0.5258, 0.9968, 0.6386], ["Sc", 0.8407, 0.3936, 0.9284], ["O", 0.5118, 0.8163, 0.7454], ["N", 0.199, 0.8166, 0.6432], ["O", 0.0754, 0.1674, 0.7592], ["O", 0.6837, 0.1845, 0.9213], ["O", 0.1786, 0.3292, 0.963], ["N", 0.5209, 0.6199, 0.7003], ["Sc", 0.6764, 0.8062, 0.7226], ["O", 0.3417, 0.985, 0.9223], ["Sc", 0.5637, 0.425, 0.7753], ["O", 0.4223, 0.3045, 0.9067], ["Sc", 0.0425, 0.3629, 0.8849], ["O", 0.8313, 0.6622, 0.6383], ["B", 0.1077, 0.6099, 0.8274], ["O", 0.1761, 0.9866, 0.7926], ["O", 0.0099, 0.0193, 0.9631], ["B", 0.3095, 0.6501, 0.9067], ["Sc", 0.3535, 0.5047, 0.6661], ["O", 0.9, 0.4348, 0.8863], ["O", 0.714, 0.9128, 0.8669], ["O", 0.8228, 0.8402, 0.6829], ["O", 0.6823, 0.6653, 0.7643], ["B", 0.9537, 0.876, 0.7071], ["B", 0.7903, 0.6734, 0.9336], ["O", 0.0557, 0.8499, 0.6933], ["Sc", 0.5893, 0.7978, 0.7887], ["O", 0.2114, 0.3183, 0.8968], ["B", 0.9508, 0.0466, 0.7472], ["O", 0.4357, 0.7232, 0.8966], ["O", 0.189, 0.4075, 0.6979], ["Sc", 0.4767, 0.2142, 0.7251], ["O", 0.7181, 0.4735, 0.8038], ["O", 0.8115, 0.5834, 0.9163], ["O", 0.0588, 0.8179, 0.8699], ["O", 0.7323, 0.7582, 0.9213], ["N", 0.4324, 0.9941, 0.7289], ["O", 0.1705, 0.7637, 0.7485], ["B", 0.4716, 0.4749, 0.7107], ["O", 0.3283, 0.6688, 0.6396], ["Sc", 0.0609, 0.8353, 0.8225], ["Sc", 0.1604, 0.1664, 0.9348], ["Sc", 0.8435, 0.4284, 0.7193], ["O", 0.7455, 0.6549, 0.8591], ["O", 0.4042, 0.4008, 0.7361], ["N", 0.1759, 0.5666, 0.917]]}, "structure_after_r2scan": {"lattice_angstrom": [[9.228, 5.328, 0.0], [-9.228, 5.328, 0.0], [0.0, 0.0, 45.422]], "sites_fractional": [["Si", 0.9989, 0.4975, 0.6028], ["Si", 0.1754, 0.8313, 0.6056], ["Si", 0.9961, 0.9949, 0.6046], ["Si", 0.1677, 0.3359, 0.6046], ["Si", 0.3335, 0.6662, 0.6012], ["Si", 0.339, 0.1662, 0.6039], ["Si", 0.5005, 0.5013, 0.6023], ["Si", 0.673, 0.8339, 0.6032], ["Si", 0.5067, 0.9978, 0.6034], ["Si", 0.6621, 0.3296, 0.6029], ["Si", 0.8343, 0.6635, 0.6029], ["Si", 0.8359, 0.1684, 0.6041], ["C", 0.1666, 0.6647, 0.589], ["C", 0.3374, 0.9992, 0.5903], ["C", 0.1673, 0.1647, 0.5928], ["C", 0.3335, 0.4994, 0.5892], ["C", 0.5037, 0.8305, 0.5895], ["C", 0.4994, 0.3339, 0.589], ["C", 0.6693, 0.6666, 0.5892], ["C", 0.8354, 0.0015, 0.5895], ["C", 0.6693, 0.1673, 0.5895], ["C", 0.8311, 0.496, 0.5897], ["C", 0.0048, 0.8323, 0.5912], ["C", 0.0016, 0.3326, 0.5896], ["Si", 0.1663, 0.6664, 0.5478], ["Si", 0.3337, 0.9996, 0.5484], ["Si", 0.1664, 0.166, 0.549], ["Si", 0.3329, 0.4997, 0.5477], ["Si", 0.5011, 0.8329, 0.5478], ["Si", 0.4999, 0.3333, 0.5477], ["Si", 0.6671, 0.6667, 0.5478], ["Si", 0.8336, 0.0004, 0.548], ["Si", 0.6673, 0.167, 0.548], ["Si", 0.8324, 0.4988, 0.548], ["Si", 0.0015, 0.8334, 0.5487], ["Si", 0.0002, 0.333, 0.5481], ["C", 0.1667, 0.5, 0.5342], ["C", 0.3333, 0.8333, 0.5342], ["C", 0.1667, 1.0, 0.5342], ["C", 0.3333, 0.3333, 0.5342], ["C", 0.5, 0.6667, 0.5342], ["C", 0.5, 0.1667, 0.5342], ["C", 0.6667, 0.5, 0.5342], ["C", 0.8333, 0.8333, 0.5342], ["C", 0.6667, 1.0, 0.5342], ["C", 0.8333, 0.3333, 0.5342], ["C", 0.0, 0.6667, 0.5342], ["C", 0.0, 0.1667, 0.5342], ["Si", 0.1667, 0.5, 0.4925], ["Si", 0.3333, 0.8333, 0.4925], ["Si", 0.1667, 1.0, 0.4925], ["Si", 0.3333, 0.3333, 0.4925], ["Si", 0.5, 0.6667, 0.4925], ["Si", 0.5, 0.1667, 0.4925], ["Si", 0.6667, 0.5, 0.4925], ["Si", 0.8333, 0.8333, 0.4925], ["Si", 0.6667, 1.0, 0.4925], ["Si", 0.8333, 0.3333, 0.4925], ["Si", 0.0, 0.6667, 0.4925], ["Si", 0.0, 0.1667, 0.4925], ["C", 0.1667, 0.6667, 0.4786], ["C", 0.3333, 0.0, 0.4786], ["C", 0.1667, 0.1667, 0.4786], ["C", 0.3333, 0.5, 0.4786], ["C", 0.5, 0.8333, 0.4786], ["C", 0.5, 0.3333, 0.4786], ["C", 0.6667, 0.6667, 0.4786], ["C", 0.8333, 0.0, 0.4786], ["C", 0.6667, 0.1667, 0.4786], ["C", 0.8333, 0.5, 0.4786], ["C", 0.0, 0.8333, 0.4786], ["C", 0.0, 0.3333, 0.4786], ["Si", 0.1667, 0.6667, 0.437], ["Si", 0.3333, 0.0, 0.437], ["Si", 0.1667, 0.1667, 0.437], ["Si", 0.3333, 0.5, 0.437], ["Si", 0.5, 0.8333, 0.437], ["Si", 0.5, 0.3333, 0.437], ["Si", 0.6667, 0.6667, 0.437], ["Si", 0.8333, 0.0, 0.437], ["Si", 0.6667, 0.1667, 0.437], ["Si", 0.8333, 0.5, 0.437], ["Si", 0.0, 0.8333, 0.437], ["Si", 0.0, 0.3333, 0.437], ["C", 1.0, 0.5, 0.4233], ["C", 0.1667, 0.8333, 0.4233], ["C", 0.0, 0.0, 0.4233], ["C", 0.1667, 0.3333, 0.4233], ["C", 0.3333, 0.6667, 0.4233], ["C", 0.3333, 0.1667, 0.4233], ["C", 0.5, 0.5, 0.4233], ["C", 0.6667, 0.8333, 0.4233], ["C", 0.5, 1.0, 0.4233], ["C", 0.6667, 0.3333, 0.4233], ["C", 0.8333, 0.6667, 0.4233], ["C", 0.8333, 0.1667, 0.4233], ["Si", 1.0, 0.5, 0.3816], ["Si", 0.1667, 0.8333, 0.3816], ["Si", 0.0, 0.0, 0.3816], ["Si", 0.1667, 0.3333, 0.3816], ["Si", 0.3333, 0.6667, 0.3816], ["Si", 0.3333, 0.1667, 0.3816], ["Si", 0.5, 0.5, 0.3816], ["Si", 0.6667, 0.8333, 0.3816], ["Si", 0.5, 1.0, 0.3816], ["Si", 0.6667, 0.3333, 0.3816], ["Si", 0.8333, 0.6667, 0.3816], ["Si", 0.8333, 0.1667, 0.3816], ["C", 0.1667, 0.6667, 0.3677], ["C", 0.3333, 0.0, 0.3677], ["C", 0.1667, 0.1667, 0.3677], ["C", 0.3333, 0.5, 0.3677], ["C", 0.5, 0.8333, 0.3677], ["C", 0.5, 0.3333, 0.3677], ["C", 0.6667, 0.6667, 0.3677], ["C", 0.8333, 0.0, 0.3677], ["C", 0.6667, 0.1667, 0.3677], ["C", 0.8333, 0.5, 0.3677], ["C", 0.0, 0.8333, 0.3677], ["C", 0.0, 0.3333, 0.3677], ["H", 0.1667, 0.6667, 0.3442], ["H", 0.3333, 0.0, 0.3442], ["H", 0.1667, 0.1667, 0.3442], ["H", 0.3333, 0.5, 0.3442], ["H", 0.5, 0.8333, 0.3442], ["H", 0.5, 0.3333, 0.3442], ["H", 0.6667, 0.6667, 0.3442], ["H", 0.8333, 0.0, 0.3442], ["H", 0.6667, 0.1667, 0.3442], ["H", 0.8333, 0.5, 0.3442], ["H", 0.0, 0.8333, 0.3442], ["H", 0.0, 0.3333, 0.3442], ["Si", 0.0038, 0.5013, 0.9999], ["Si", 0.1702, 0.837, 0.0001], ["Si", 0.0001, 0.0042, 0.9984], ["Si", 0.1647, 0.3283, 0.9982], ["Si", 0.3266, 0.6647, 0.0004], ["Si", 0.3285, 0.1668, 0.9991], ["Si", 0.498, 0.5004, 0.0073], ["Si", 0.665, 0.8366, 0.9999], ["Si", 0.4935, 0.0008, 0.0006], ["Si", 0.6662, 0.3351, 0.9977], ["Si", 0.8335, 0.6701, 0.9985], ["Si", 0.8274, 0.1649, 0.9989], ["C", 0.1646, 0.6678, 0.0146], ["C", 0.3311, 0.0032, 0.0149], ["C", 0.1657, 0.1669, 0.0142], ["C", 0.3306, 0.4997, 0.0137], ["C", 0.496, 0.8325, 0.0129], ["C", 0.4993, 0.3336, 0.0132], ["C", 0.6664, 0.6685, 0.0136], ["C", 0.8314, 0.0003, 0.0135], ["C", 0.6625, 0.1676, 0.0134], ["C", 0.8343, 0.502, 0.0117], ["C", 0.9998, 0.8344, 0.0123], ["C", 0.9985, 0.3323, 0.0127], ["Si", 0.166, 0.6671, 0.0556], ["Si", 0.3323, 0.0007, 0.0556], ["Si", 0.1659, 0.166, 0.0551], ["Si", 0.3321, 0.4995, 0.056], ["Si", 0.4992, 0.8336, 0.055], ["Si", 0.4996, 0.3323, 0.0557], ["Si", 0.6674, 0.6675, 0.056], ["Si", 0.8333, 0.0006, 0.0549], ["Si", 0.666, 0.167, 0.0548], ["Si", 0.8341, 0.5002, 0.0544], ["Si", 0.0005, 0.8336, 0.0545], ["Si", 0.9994, 0.3323, 0.0546], ["C", 0.1667, 0.5, 0.0692], ["C", 0.3333, 0.8333, 0.0692], ["C", 0.1667, 1.0, 0.0692], ["C", 0.3333, 0.3333, 0.0692], ["C", 0.5, 0.6667, 0.0692], ["C", 0.5, 0.1667, 0.0692], ["C", 0.6667, 0.5, 0.0692], ["C", 0.8333, 0.8333, 0.0692], ["C", 0.6667, 1.0, 0.0692], ["C", 0.8333, 0.3333, 0.0692], ["C", 0.0, 0.6667, 0.0692], ["C", 0.0, 0.1667, 0.0692], ["Si", 0.1667, 0.5, 0.1109], ["Si", 0.3333, 0.8333, 0.1109], ["Si", 0.1667, 1.0, 0.1109], ["Si", 0.3333, 0.3333, 0.1109], ["Si", 0.5, 0.6667, 0.1109], ["Si", 0.5, 0.1667, 0.1109], ["Si", 0.6667, 0.5, 0.1109], ["Si", 0.8333, 0.8333, 0.1109], ["Si", 0.6667, 1.0, 0.1109], ["Si", 0.8333, 0.3333, 0.1109], ["Si", 0.0, 0.6667, 0.1109], ["Si", 0.0, 0.1667, 0.1109], ["C", 0.1667, 0.6667, 0.1248], ["C", 0.3333, 0.0, 0.1248], ["C", 0.1667, 0.1667, 0.1248], ["C", 0.3333, 0.5, 0.1248], ["C", 0.5, 0.8333, 0.1248], ["C", 0.5, 0.3333, 0.1248], ["C", 0.6667, 0.6667, 0.1248], ["C", 0.8333, 0.0, 0.1248], ["C", 0.6667, 0.1667, 0.1248], ["C", 0.8333, 0.5, 0.1248], ["C", 0.0, 0.8333, 0.1248], ["C", 0.0, 0.3333, 0.1248], ["Si", 0.1667, 0.6667, 0.1663], ["Si", 0.3333, 0.0, 0.1663], ["Si", 0.1667, 0.1667, 0.1663], ["Si", 0.3333, 0.5, 0.1663], ["Si", 0.5, 0.8333, 0.1663], ["Si", 0.5, 0.3333, 0.1663], ["Si", 0.6667, 0.6667, 0.1663], ["Si", 0.8333, 0.0, 0.1663], ["Si", 0.6667, 0.1667, 0.1663], ["Si", 0.8333, 0.5, 0.1663], ["Si", 0.0, 0.8333, 0.1663], ["Si", 0.0, 0.3333, 0.1663], ["C", 1.0, 0.5, 0.18], ["C", 0.1667, 0.8333, 0.18], ["C", 0.0, 0.0, 0.18], ["C", 0.1667, 0.3333, 0.18], ["C", 0.3333, 0.6667, 0.18], ["C", 0.3333, 0.1667, 0.18], ["C", 0.5, 0.5, 0.18], ["C", 0.6667, 0.8333, 0.18], ["C", 0.5, 1.0, 0.18], ["C", 0.6667, 0.3333, 0.18], ["C", 0.8333, 0.6667, 0.18], ["C", 0.8333, 0.1667, 0.18], ["Si", 1.0, 0.5, 0.2217], ["Si", 0.1667, 0.8333, 0.2217], ["Si", 0.0, 0.0, 0.2217], ["Si", 0.1667, 0.3333, 0.2217], ["Si", 0.3333, 0.6667, 0.2217], ["Si", 0.3333, 0.1667, 0.2217], ["Si", 0.5, 0.5, 0.2217], ["Si", 0.6667, 0.8333, 0.2217], ["Si", 0.5, 1.0, 0.2217], ["Si", 0.6667, 0.3333, 0.2217], ["Si", 0.8333, 0.6667, 0.2217], ["Si", 0.8333, 0.1667, 0.2217], ["C", 0.1667, 0.6667, 0.2356], ["C", 0.3333, 0.0, 0.2356], ["C", 0.1667, 0.1667, 0.2356], ["C", 0.3333, 0.5, 0.2356], ["C", 0.5, 0.8333, 0.2356], ["C", 0.5, 0.3333, 0.2356], ["C", 0.6667, 0.6667, 0.2356], ["C", 0.8333, 0.0, 0.2356], ["C", 0.6667, 0.1667, 0.2356], ["C", 0.8333, 0.5, 0.2356], ["C", 0.0, 0.8333, 0.2356], ["C", 0.0, 0.3333, 0.2356], ["H", 0.1667, 0.6667, 0.2592], ["H", 0.3333, 0.0, 0.2592], ["H", 0.1667, 0.1667, 0.2592], ["H", 0.3333, 0.5, 0.2592], ["H", 0.5, 0.8333, 0.2592], ["H", 0.5, 0.3333, 0.2592], ["H", 0.6667, 0.6667, 0.2592], ["H", 0.8333, 0.0, 0.2592], ["H", 0.6667, 0.1667, 0.2592], ["H", 0.8333, 0.5, 0.2592], ["H", 0.0, 0.8333, 0.2592], ["H", 0.0, 0.3333, 0.2592], ["O", 0.8286, 0.2567, 0.6951], ["Sc", 0.1856, 0.2293, 0.72], ["B", 0.0358, 0.6422, 0.7591], ["B", 0.3475, 0.7569, 0.8059], ["O", 0.8667, 0.8021, 0.8171], ["O", 0.6149, 0.9424, 0.7034], ["O", 0.082, 0.0004, 0.9057], ["O", 0.2943, 0.6403, 0.965], ["Sc", 0.3294, 0.9505, 0.7723], ["B", 0.0795, 0.9444, 0.88], ["O", 0.8055, 0.5391, 0.6914], ["O", 0.0202, 0.5087, 0.7507], ["O", 0.6132, 0.7089, 0.8274], ["O", 0.041, 0.5349, 0.6941], ["Sc", 0.2788, 0.9526, 0.69], ["Sc", 0.895, 0.5994, 0.873], ["O", 0.0281, 0.5107, 0.9627], ["O", 0.985, 0.0108, 0.7183], ["Sc", 0.4963, 0.1873, 0.9308], ["O", 0.5018, 0.3759, 0.6913], ["B", 0.3282, 0.934, 0.9494], ["N", 0.9552, 0.1483, 0.8609], ["B", 0.8282, 0.0297, 0.866], ["O", 0.8209, 0.6812, 0.9632], ["O", 0.4643, 0.9939, 0.9648], ["O", 0.8426, 0.1767, 0.6404], ["Sc", 0.0025, 0.3548, 0.6684], ["O", 0.5057, 0.146, 0.6785], ["O", 0.7604, 0.9926, 0.9241], ["O", 0.9921, 0.4971, 0.6387], ["O", 0.4062, 0.178, 0.7685], ["O", 0.4266, 0.4788, 0.87], ["O", 0.2686, 0.1159, 0.7072], ["Sc", 0.9853, 0.6555, 0.6678], ["O", 0.8065, 0.9566, 0.7568], ["Sc", 0.3185, 0.4677, 0.8301], ["O", 0.1722, 0.3577, 0.6405], ["Sc", 0.234, 0.1842, 0.7906], ["B", 0.2778, 0.7516, 0.6547], ["O", 0.4625, 0.8904, 0.796], ["B", 0.7912, 0.1377, 0.9321], ["O", 0.1682, 0.243, 0.8291], ["Sc", 0.6599, 0.5626, 0.6705], ["O", 0.7014, 0.8382, 0.6398], ["O", 0.9314, 0.2499, 0.9204], ["O", 0.8556, 0.7608, 0.7298], ["B", 0.5081, 0.9118, 0.7254], ["N", 0.9582, 0.5835, 0.8271], ["B", 0.859, 0.5596, 0.8028], ["O", 0.2982, 0.7494, 0.6846], ["O", 0.8056, 0.1621, 0.9643], ["O", 0.1996, 0.8453, 0.9643], ["B", 0.0737, 0.1397, 0.8483], ["O", 0.3923, 0.3928, 0.7984], ["O", 0.6584, 0.8273, 0.9644], ["B", 0.8198, 0.6898, 0.7572], ["B", 0.3593, 0.3654, 0.8915], ["B", 0.5, 0.2138, 0.6533], ["N", 0.2138, 0.738, 0.8152], ["B", 0.7231, 0.8682, 0.9375], ["O", 0.3679, 0.1717, 0.6401], ["Sc", 0.5967, 0.697, 0.8775], ["O", 0.0991, 0.0243, 0.853], ["O", 0.3324, 0.1715, 0.9632], ["N", 0.9116, 0.6449, 0.7726], ["O", 0.9648, 0.9707, 0.641], ["O", 0.6322, 0.3126, 0.6397], ["B", 0.7484, 0.7221, 0.833], ["B", 0.1671, 0.5682, 0.9487], ["B", 0.8328, 0.8816, 0.6541], ["O", 0.6622, 0.3607, 0.7418], ["O", 0.377, 0.6445, 0.8014], ["Sc", 0.2008, 0.6101, 0.722], ["O", 0.1429, 0.5063, 0.8422], ["Sc", 0.6684, 0.0924, 0.6713], ["O", 0.4962, 0.5093, 0.6383], ["O", 0.6621, 0.3426, 0.9621], ["O", 0.5258, 0.9918, 0.6383], ["Sc", 0.8414, 0.39, 0.9292], ["O", 0.4963, 0.7957, 0.7432], ["N", 0.1979, 0.8157, 0.6434], ["O", 0.0685, 0.1533, 0.7596], ["O", 0.684, 0.1813, 0.9214], ["O", 0.1784, 0.3295, 0.9633], ["N", 0.516, 0.6014, 0.699], ["Sc", 0.6679, 0.7929, 0.7214], ["O", 0.3421, 0.9832, 0.9222], ["Sc", 0.5627, 0.4141, 0.776], ["O", 0.4294, 0.3073, 0.9064], ["Sc", 0.0425, 0.3583, 0.8851], ["O", 0.8303, 0.657, 0.6388], ["B", 0.1058, 0.6004, 0.8277], ["O", 0.1809, 0.9795, 0.7942], ["O", 0.007, 0.0188, 0.9634], ["B", 0.3085, 0.6469, 0.9071], ["Sc", 0.3498, 0.5191, 0.6664], ["O", 0.9011, 0.4304, 0.8871], ["O", 0.7078, 0.9152, 0.8673], ["O", 0.8196, 0.8319, 0.6828], ["O", 0.6765, 0.6539, 0.7645], ["B", 0.9473, 0.8652, 0.7073], ["B", 0.7882, 0.6692, 0.9338], ["O", 0.0526, 0.8412, 0.6943], ["Sc", 0.5855, 0.7842, 0.7877], ["O", 0.2151, 0.3165, 0.8969], ["B", 0.9434, 0.0343, 0.7475], ["O", 0.4347, 0.7205, 0.897], ["O", 0.1882, 0.4032, 0.6978], ["Sc", 0.4761, 0.2072, 0.7248], ["O", 0.7151, 0.472, 0.8054], ["O", 0.8092, 0.5781, 0.9167], ["O", 0.0586, 0.809, 0.872], ["O", 0.7293, 0.753, 0.9215], ["N", 0.4243, 0.9814, 0.7281], ["O", 0.1664, 0.7547, 0.7493], ["B", 0.4714, 0.4582, 0.7104], ["O", 0.3296, 0.6711, 0.6386], ["Sc", 0.0695, 0.8318, 0.8246], ["Sc", 0.1574, 0.1649, 0.9354], ["Sc", 0.8428, 0.4193, 0.7205], ["O", 0.7478, 0.6577, 0.8599], ["O", 0.3947, 0.3868, 0.7354], ["N", 0.1749, 0.5633, 0.9175]]}, "definitions": "The barrier for holes is the channel's valence edge less the insulator's, and that for electrons is the insulator's conduction edge less the channel's. By our own rule, the glass's valence edge passes over one filled level for every 20 anions, which in oxides usually puts it 0.2 to 0.7 eV under the highest, and with nitrogen can put it further. Its conduction edge passes over up to as many empty levels that are spread over fewer than ten atoms.", "run_times": ["r²SCAN and HSE06 on the channel's crystal (8 atoms): 8 s on 16 vCPUs (Intel Xeon).", "melt, quench and vibrations of the glass with PET-MAD, 6 runs (121 atoms): 3,296 to 3,415 s each on 4 vCPUs (AMD EPYC).", "r²SCAN relaxation of the glass in the DFT code, 6 runs (121 atoms): 228 to 532 s each on 16 vCPUs (AMD EPYC).", "levels of the glass in the DFT code, once with HSE06 and twice with dielectric-dependent PBE0, 6 runs (121 atoms): 295 to 1,188 s each on 16 vCPUs (AMD EPYC, Intel Xeon).", "melt and quench of the insulator on the channel with PET-MAD, 10 runs (291 atoms): 1,593 to 5,458 s each on 16 vCPUs (AMD EPYC).", "r²SCAN relaxation of the stack in the DFT code, 10 runs (387 atoms): 239 to 724 s each on 16 vCPUs (AMD EPYC, Intel Xeon)."]}